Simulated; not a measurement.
{"formula": "BeCN2", "space_group": "I-4m2", "property": "self-trapping of a carrier as a small polaron", "of": {"carrier": "hole"}, "method": {"name": "r²SCAN supercell at one k-point, searched from several distortions in PBEsol, with the carrier's self-interaction avoided by taking its energy from an orbital of the distorted, neutral cell and its forces from a run with a twentieth of it", "program": "VASP 6.6.1, with our DFT code for the permittivities", "known_error": "In 34 cases in oxides and halides, of which only three were free holes, it agreed with measurement on whether a carrier traps itself."}, "notes": ["A starting distortion around a single atom was calculated for N, and for no other element.", "The remaining notes are on the crystal's structure and ground state.", "The gap in r²SCAN is typically 20 to 30% too narrow, by our tests."], "caution": "The crystal's structure or ground state is in some doubt; see the notes after the results.", "values": {"trapping_energy_eV": 0.0}, "structure": {"cell": {"a": 2.97, "c": 8.571}, "sites": [["Be", "2a", 0, 0, 0], ["C", "2c", 0, 0.5, 0.25], ["N", "4f", 0, 0.5, 0.1076]], "relaxed_in": "r²SCAN", "starting_structure": "a calculated one from the Alexandria database"}, "ground_state": {"method": "r²SCAN", "program": "our DFT code", "energy_above_hull_meV_per_atom": 57, "magnetic_order": "none"}, "notes_on_the_results": {"notes": ["The supercell has 80 atoms, and its images lie 9.5 Å apart. In that cell, at one mean-value k-point, away from Γ, VASP relaxed one starting distortion with PBEsol, in which it never bound the hole, and then that one with r²SCAN. In r²SCAN, at that k-point, the undistorted cell's highest filled orbital is 92% on N and 6% on Be, counting only what lies within spheres about the atoms.", "No self-trapped hole was found. From the likeliest starting structure it spread too far to count as localised in both functionals, even when the forces that it exerts on the atoms were artificially increased. So the trapping energy is given as 0. A large polaron, wider than the cell, isn't ruled out.", "The remaining notes are on the crystal's structure and ground state.", "The crystal lies 57 meV per atom above another structure of this formula, one from our own calculations in space group Cmc2_1."]}, "run_times": {"this_property": ["Our DFT code, r²SCAN single point (4 atoms, 243 k-points): 4 s on 4 vCPUs (AMD EPYC).", "Our DFT code, r²SCAN DFPT Γ-point phonons, permittivity and Born charges with their ground state (4 atoms, 243 k-points, further k-points of its own for the field's response): 11 s on 4 vCPUs (AMD EPYC).", "pydefect, finite-size charge corrections: 4 s on 4 vCPUs (AMD EPYC)."]}}